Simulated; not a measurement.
{"formula": "VSiO(PO4)2", "space_group": "P4/ncc", "property": "effective masses", "method": {"name": "r²SCAN+U without spin–orbit coupling or phonons, as the bare bands' conductivity masses, averaged over each edge's carriers at 300 K", "program": "The DFT code and BoltzTraP2 26.3.1"}, "notes": ["A carrier's mass is the harmonic mean over directions.", "The distance to the next band is the least at one k-point, among the states within 0.1 eV of the edge.", "The moments are held in their order, which a real crystal may have lost at 300 K. Another order, even of nearly the same energy, can halve or double a heavy mass.", "Values are capped at 50 mₑ. A heavier mass is only rough, and the interpolation's noise can make it far too light.", "These masses can depend strongly on the U, and with the same U two codes differed by a quarter in one of our tests. Real carriers in such a crystal may hop as small polarons, which are left out.", "The remaining notes are on the crystal's structure and ground state.", "r²SCAN+U can choose the wrong magnetic order, or give one to a crystal that really has none.", "A U can give moments to a compound with one d electron that really has none, as it does the metal SrVO₃, and VO₂, whose ions really pair."], "caution": "Some of these results are doubtful; see the notes after them.", "structure": {"origin_choice": 2, "cell": {"a": 8.739, "c": 8.151}, "sites": [["V", "4c", 0.25, 0.25, 0.1445], ["Si", "4b", 0.75, 0.25, 0], ["P", "8f", 0.0706, 0.9294, 0.25], ["O", "4c", 0.25, 0.25, 0.4489], ["O", "16g", 0.0886, 0.0963, 0.6902], ["O", "16g", 0.1094, 0.6905, 0.6115]], "relaxed_in": "r²SCAN+U (U = 1 eV on V)", "starting_structure": "a measured one from the Crystallography Open Database"}, "values": {"electron_mass_mₑ": 6.2, "electron_masses_by_direction_mₑ": {"in the ab plane": "over 50", "along c": 2.1}, "electron_density_of_states_mass_mₑ": 13, "effective_density_of_conduction_states_at_300_K_per_cm3": 1.2e+21, "conduction_bottom_at": "X", "distance_to_the_next_conduction_band_of_its_spin_eV": 0.0, "hole_mass_mₑ": "over 50", "hole_masses_by_direction_mₑ": {"in the ab plane": "over 50", "along c": "over 50"}, "hole_density_of_states_mass_mₑ": 21, "effective_density_of_valence_states_at_300_K_per_cm3": 2.5e+21, "valence_top_at": "M", "distance_to_the_next_valence_band_of_its_spin_eV": 0.0}, "ground_state": {"method": "r²SCAN+U", "program": "dft", "energy_above_hull_meV_per_atom": 6, "magnetic_order": "antiferromagnetic", "kind_of_order_is_decided_in_this_method": false}, "notes_on_the_results": {"notes": ["Electrons, whose edge lies at X: 370 mₑ in the ab plane and 2.09 along c, with a harmonic mean of 6.21. Their density-of-states mass, with all bands and valleys, is 13.1 mₑ. At the edge's own wavevector, the next band of its spin lies 0.01 eV higher. Among the states within 0.1 eV of the edge, that vertical distance falls to zero.", "Holes, whose edge lies at M: 62 mₑ in the ab plane and 260 along c, with a harmonic mean of 83. Their density-of-states mass, with all bands and valleys, is 21.5 mₑ. At the edge's own wavevector, the next band of its spin lies 0.03 eV lower. Among the states within 0.1 eV of the edge, that vertical distance falls to zero.", "The remaining notes are on the crystal's structure and ground state.", "The magnetic order is undecided, since the lowest states are too close to rank with confidence.", "The gap depends on the order: in r²SCAN+U and on the same k-points, another state, with a net moment of 1.0 μB per formula unit, has a gap that is 0.11 eV narrower."], "on_the_method": {"known_error": "We have no test on magnets or on bands as narrow as its electrons' and holes', whose masses depend strongly on the functional and the U, and whose real carriers often hop as small polarons."}}, "run_times": {"this_property": ["r²SCAN+U single point with band energies, 5 runs (52 atoms, 72 k-points, spin-polarised): from 67 s (bands at 18 k-points) to 7.1 min (bands at 320 k-points) on 16 vCPUs (AMD EPYC), summing to 21 min.", "BoltzTraP2, band interpolation and Boltzmann transport (52 atoms, 12 bands, 237 irreducible k-points): 4 s on 4 vCPUs (AMD EPYC).", "Together these used 5.5 vCPU-hours."]}}